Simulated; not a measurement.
{"formula": "ScZn5", "space_group": "P6/mmm", "property": "relaxed structure and formation energy", "method": {"name": "r²SCAN", "program": "dft", "known_error": "On alloys and other crystals with few anions or none in our tests, it missed measured formation enthalpies by 0.05 eV per atom and volumes by 1.5% on average. Its competing phases and elements may have used any of our builds. Put on one zero, their energies agreed within 0.13 meV per atom in nine of ten, but about one magnetic run in fifty ended in another state."}, "notes": ["The hull is built from a list of measured and predicted phases of these elements, in the same method. Most of those were relaxed by a learned potential and then loosely by DFT, which in a few left the potential's cell as it was.", "In our tests the cohesive energies of 22 transition metals missed by 0.4 eV per atom on average, and a compound carries its elements' errors in proportion.", "The states at the Fermi level are averaged over about 0.1 eV.", "A label such as Zn1 counts that element's sites, in the structure's order.", "The formation energy is relative to hcp Sc (ferromagnetic in r²SCAN, unlike the real metal; the moments lower that metal by about 40 meV per Sc atom) and hcp Zn."], "values": {"formation_energy_eV_per_atom": -0.255, "energy_above_hull_meV_per_atom": 24, "cohesive_energy_eV_per_atom": 2.15, "band_gap_eV": 0.0, "states_at_fermi_level_per_eV_per_atom": 0.34, "unenhanced_sommerfeld_coefficient_mJ_per_K2_per_mol_of_atoms": 0.8, "density_g_per_cm3": 6.59, "volume_Å3_per_atom": 15.61, "magnetic_order": "none", "dimensions_of_bonding": 3, "is_polar": false, "nearest_neighbours_Å": {"Zn–Zn": 2.53, "Sc–Zn": 2.96}, "neighbours": {"Sc": "18 Zn (6 at 2.96 and 12 at 3.29 Å)", "Zn1": "9 Zn (6 at 2.53 and 3 at 2.96 Å) and 3 Sc at 2.96 Å", "Zn2": "8 Zn (4 at 2.53 and 4 at 2.56 Å) and 4 Sc at 3.29 Å [icosahedron]"}, "lowest_mixture_of_other_formulas": [{"formula": "Sc3Zn17", "space_group": "Im-3", "share_of_atoms": 0.833, "formation_energy_eV_per_atom": -0.263, "structure_is_from": "the Materials Project"}, {"formula": "ScZn3", "space_group": "Pnma", "share_of_atoms": 0.167, "formation_energy_eV_per_atom": -0.359, "structure_is_by_analogy": true}], "energy_above_that_mixture_meV_per_atom": 24}, "structure": {"cell": {"a": 5.127, "c": 4.113}, "sites": [["Sc", "1a", 0, 0, 0], ["Zn", "2c", "1/3", "2/3", 0], ["Zn", "3g", 0.5, 0, 0.5]], "relaxed_in": "r²SCAN", "before_relaxation": {"source": "a calculated one from the Open Quantum Materials Database", "space_group": "P-62m", "cell": {"a": 5.098, "c": 4.192}, "sites": [["Sc", "1a", 0, 0, 0], ["Zn", "2c", "1/3", "2/3", 0], ["Zn", "3g", 0.4372, 0, 0.5]]}}, "notes_on_the_results": {"notes": ["DFT reaches this structure both by itself and after a learned potential has taken the relaxation's first steps. No distortion of lower symmetry was looked for, except any that an order of spins or orbitals brings, so the crystal may be unstable against one.", "The crystal's relaxation began in space group P-62m with 6 atoms in the primitive cell, and ended within 0.03 Å of the higher symmetry of space group P6/mmm.", "Another structure of this formula, one built by analogy with a form of LuZn₅, in space group P6_3/mmc, lies 6 meV per atom below the crystal. That structure has a formation energy of −0.261 eV per atom and 15.6 Å³ per atom, and is listed with 36 atoms in its primitive cell. On its own mesh of k-points, that structure's gap is zero in r²SCAN.", "The relaxed crystal is itself among the listed phases, one built by analogy with a form of YZn₅.", "No lower state came from starting with parallel or opposed spins."]}, "run_times": {"relaxation_and_ground_state": ["The learned potential PET-MAD, first guess at the structure, which DFT may not use (6 atoms): 12 s on 4 vCPUs (AMD EPYC).", "r²SCAN single point, 12 runs: from 7 s (6 atoms, 441 k-points, light settings) to 27 s (12 atoms, 216 k-points, spin-polarised, light settings) on 4 vCPUs (Intel Xeon), summing to 2.6 min.", "r²SCAN single point (12 atoms, 240 k-points, spin-polarised, light settings): 4 s on 16 vCPUs (AMD EPYC).", "r²SCAN relaxation, 2 runs (6 atoms): 14 s (189 k-points, 5 steps) and 26 s (576 k-points, 6 steps) on 4 vCPUs (Intel Xeon).", "r²SCAN relaxation (6 atoms, 1,200 k-points, 5 steps): 11 s on 16 vCPUs (Intel Xeon).", "r²SCAN single point with band energies (6 atoms, 640 k-points, bands at 209 k-points): 21 s on 4 vCPUs (Intel Xeon).", "Together these used 19 vCPU-minutes."]}}